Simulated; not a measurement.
{"formula": "Pd2HfSn", "space_group": "Fm-3m", "property": "surface energy and work function", "of": {"face": "(1 0 0)", "termination": "half a plane of Pd, with HfSn at 1.64 Å beneath it as cut"}, "method": {"name": "r²SCAN on a slab", "program": "dft", "known_error": "In our r²SCAN tests, work functions were 0.2 eV too low on average and up to 0.7 (37 faces of 16 crystals), and five elements' mean surface energies within 21% of measurement; compounds' are untested."}, "notes": ["The surface stress is rough: in our test on one face of a metal, it went from 0.8 to 1.9 N/m with the mesh and the thickness.", "The cut leaves half of one plane on each side, and a face that ends in a whole plane can have very different values.", "The cut breaks 18.6 Pd–Hf (2.84 Å), 18.6 Pd–Pd (3.28 Å), 18.6 Pd–Sn (2.84 Å) and 9.3 Hf–Sn (3.28 Å) bonds per nm², for the two new faces together.", "The slab is bare and stoichiometric. A learned potential (PET-OMat) chose its cut and starting positions, from which r²SCAN relaxed it, with its middle held. A reconstruction may have been missed, and no other thickness was tried.", "The values leave out spin–orbit coupling."], "structure": {"cell": {"a": 6.56}, "sites": [["Pd", "8c", 0.25, 0.25, 0.25], ["Hf", "4a", 0, 0, 0], ["Sn", "4b", 0.5, 0.5, 0.5]], "relaxed_in": "r²SCAN", "starting_structure": "a calculated one from the Materials Cloud three-dimensional crystals database, as copied in the data set Massive Atomic Diversity", "slab": {"atoms": 40, "thickness_A": 16.4, "surface_cell": {"a": 6.56, "b": 6.56, "gamma": 90.0}}}, "values": {"surface_energy_J_per_m2": 1.66, "work_function_eV": 4.3, "tensile_surface_stress_averaged_over_directions_N_per_m": 2.2, "outer_atoms_move_out_from_slab_middle_A": {"Pd": -0.32}}, "ground_state": {"method": "r²SCAN", "program": "dft", "energy_above_hull_meV_per_atom": 59, "magnetic_order": "none"}, "notes_on_the_results": {"notes": ["Another cut of this face gives 1.64 J/m², as the mean of its two sides."]}, "run_times": {"this_property": ["The learned potential PET-OMat, first guess at the structure, which DFT may not use (4 atoms): 11 s on 4 vCPUs (AMD EPYC).", "The learned potential PET-OMat, screening and relaxations of candidate slabs, 3 runs (at most 112 atoms): from 35 s (1 face) to 1.7 min (8 faces) on 16 vCPUs, summing to 3.1 min.", "r²SCAN relaxation in a fixed cell, 5 runs (cell with vacuum): from 19 s (16 atoms, 64 k-points, 6 steps) to 80 s (40 atoms, 36 k-points, 6 steps) on 16 vCPUs (AMD EPYC), summing to 3.4 min.", "r²SCAN single point, 5 runs: from 32 s (20 atoms, 144 k-points, cell with vacuum) to 73 s (40 atoms, 81 k-points, cell with vacuum) on 16 vCPUs (AMD EPYC), summing to 4.0 min.", "r²SCAN single point, 5 runs: from 50 s (4 atoms, 2,592 k-points) to 1.7 min (4 atoms, 3,024 k-points) on 4 vCPUs (AMD EPYC), summing to 6.1 min.", "Together these used 3.2 vCPU-hours.", "These runs were for 5 cuts of its faces together."]}}